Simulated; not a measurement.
{"formula": "YScAl2", "space_group": "P4/mmm", "property": "surface energy and work function", "of": {"face": "(1 0 0)", "termination": "half a plane of Al, with YSc at 1.75 Å beneath it as cut"}, "method": {"name": "r²SCAN on a slab", "program": "dft", "known_error": "In our r²SCAN tests, work functions were 0.2 eV too low on average and up to 0.7 (37 faces of 16 crystals), and five elements' mean surface energies within 21% of measurement; compounds' are untested."}, "notes": ["The surface stress is rough: in our test on one face of a metal, it went from 0.8 to 1.9 N/m with the mesh and the thickness.", "The cut leaves half of one plane on each side, and a face that ends in a whole plane can have very different values.", "The cut breaks 16.5 Sc–Al (2.93 Å), 16.5 Y–Al (3.12 Å), 4.1 Sc–Sc (3.50 Å) and 4.1 Y–Y (3.50 Å) bonds per nm², for the two new faces together.", "The slab is bare and stoichiometric. A learned potential (PET-OMat) chose its cut and starting positions, from which r²SCAN relaxed it. A reconstruction may have been missed, and no other thickness was tried."], "structure": {"cell": {"a": 3.496, "c": 6.95}, "sites": [["Y", "1a", 0, 0, 0], ["Sc", "1b", 0, 0, 0.5], ["Al", "2h", 0.5, 0.5, 0.2749]], "relaxed_in": "r²SCAN", "starting_structure": "a calculated one from the Alexandria database", "slab": {"atoms": 32, "thickness_A": 14.0, "surface_cell": {"a": 3.5, "b": 13.9, "gamma": 90.0}}}, "values": {"surface_energy_J_per_m2": 1.45, "work_function_eV": 3.9, "tensile_surface_stress_averaged_over_directions_N_per_m": 0.9, "outer_atoms_move_out_from_slab_middle_A": {"Al": -0.2}}, "ground_state": {"method": "r²SCAN", "program": "dft", "energy_above_hull_meV_per_atom": 35, "magnetic_order": "none"}, "notes_on_the_results": {"notes": ["Another cut of this face gives 1.51 J/m², as the mean of its two sides."]}, "run_times": {"this_property": ["The learned potential PET-OMat, first guess at the structure, which DFT may not use (4 atoms): 13 s on 4 vCPUs (AMD EPYC).", "The learned potential PET-OMat, screening and relaxations of candidate slabs, 3 runs (at most 112 atoms): from 17 s (1 face) to 2.8 min (14 faces) on 16 vCPUs, summing to 3.8 min.", "r²SCAN relaxation in a fixed cell, 3 runs (cell with vacuum): from 25 s (16 atoms, 66 k-points, 4 steps) to 93 s (48 atoms, 24 k-points, 6 steps) on 16 vCPUs (Intel Xeon), summing to 2.7 min.", "r²SCAN relaxation in a fixed cell (8 atoms, 121 k-points, cell with vacuum, 4 steps): 23 s on 4 vCPUs (Intel Xeon).", "r²SCAN single point, 4 runs: from 21 s (8 atoms, 1,296 k-points) to 1.7 min (48 atoms, 48 k-points, cell with vacuum) on 16 vCPUs (Intel Xeon), summing to 3.5 min.", "r²SCAN single point, 4 runs: from 14 s (4 atoms, 2,560 k-points) to 35 s (8 atoms, 1,216 k-points) on 4 vCPUs (Intel Xeon), summing to 1.7 min.", "Together these used 2.8 vCPU-hours.", "These runs were for 4 cuts of its faces together."]}}